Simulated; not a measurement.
{"formula": "Ba2NdSbO6", "space_group": "R-3", "property": "point defect", "of": {"defect": "N on O's site"}, "method": {"name": "DD-RSH-CAM supercell at one k-point, with the atoms held where r²SCAN left them after a search in PBEsol, and corrected for its size", "program": "Our DFT code for the hybrid's energies, with VASP 6.6.1 for the search and the defect's orbitals, our DFT code for the band gap and the permittivities, and pydefect 0.10.1 for the correction", "known_error": "Four deep acceptors' levels were 0.4 to 1.2 eV deeper than measured. Those checks against measurement, and any on this hybrid's levels in the notes, took its energies from VASP, and weren't repeated with our DFT code's, which are used here."}, "notes": ["Charges from +3 to −1 were calculated, in a supercell of 60 atoms whose images lie 10.5 Å apart. There, at one mean-value k-point, away from Γ, VASP relaxed 17 defect structures with PBEsol, and then, with r²SCAN, the best at each charge that the defect held. A relaxation stops, often at its first step in the second functional, once it is predicted to gain under 4 meV more in the first or 8 meV in the second, and that gain is counted. One that runs out of steps may have up to 50 meV left. The size correction (after Kumagai and Oba) uses a static permittivity of 21 to 26 by axis.", "The remaining notes are on the crystal's structure and ground state.", "Nd is calculated as trivalent, with its 4f electrons held in the core, so their moment and levels are left out. Its PAW file is pslibrary's, regenerated with an added f projector that was set by agreement with VASP.", "The gap in r²SCAN is usually too narrow, but the 4f levels that are left out, above all Pr's and Tb's, can really lie inside a wide gap, and make the real one narrower still.", "The ground state's values with spin–orbit coupling are our DFT code's without it, plus the changes that VASP finds in r²SCAN, since our DFT code can't add it with our PAW files that hold 4f electrons in the core."], "caution": "Some of these results are doubtful; see the notes after them.", "structure": {"cell": {"a": 6.087, "c": 14.798}, "sites": [["Ba", "6c", 0, 0, 0.251], ["Nd", "3a", 0, 0, 0], ["Sb", "3b", 0, 0, 0.5], ["O", "18f", 0.0273, 0.4727, 0.2443]], "relaxed_in": "r²SCAN", "starting_structure": "a calculated one from the Materials Project"}, "values": {"host_band_gap_eV": 7.14, "stable_charges": null, "transition_levels": [{"charges": "+3/+2", "above_valence_band_eV": null, "below_conduction_band_eV": null}, {"charges": "+2/0", "above_valence_band_eV": null, "below_conduction_band_eV": null}, {"charges": "0/-1", "above_valence_band_eV": 3.41, "below_conduction_band_eV": 3.73}]}, "ground_state": {"method": "r²SCAN", "program": "our DFT code", "energy_above_hull_meV_per_atom": 0, "magnetic_order_without_4f_moments": "none"}, "notes_on_the_results": {"notes": ["VASP then ran DD-RSH-CAM on five of the defect's structures and on the perfect cell, with the atoms held. Those are the states that were stable in r²SCAN or might become so, and the hybrid hasn't tested any other charge. The valence-band top is the perfect cell's highest level, moved by r²SCAN's step from its k-point to the true top, and the gap of 7.1 eV is DD-RSH-CAM's by our DFT code. These values leave out spin–orbit coupling, which hardly changes the ground state's gap. The 4f electrons of Nd are held in the core, so any band edge, level or trapping that they would bring is left out. DD-RSH-CAM's share of exact exchange falls from 100% at short range to 25% at long range, which is the inverse of the crystal's electronic permittivity, and is half way between at 0.3 Å. Our DFT code then ran each of VASP's DD-RSH-CAM supercells again, with its own PAW files, starting from VASP's spins, and sought no other spin. The hybrid's energies and forces, the potentials for its size corrections and the perfect cell's levels are all our DFT code's. VASP's runs give only the shapes and heights of the defect's orbitals, which decide whether a state counts, and the atoms' shares of the spin.", "A charge between +2 and 0 may be stable too. (0/−1) lies 3.41 eV above the valence-band top and 3.73 eV below the conduction-band bottom.", "At a charge of −1, it has 1 Sb at 1.99 Å, 1 Nd at 2.27 Å and 1 Ba at 2.84 Å, where O had 1 Sb at 2.00 Å, 1 Nd at 2.33 Å and 1 Ba at 2.80 Å. At a charge of 0, with one unpaired electron and 80% of the atoms' spin on one N, it has 1 Sb at 2.03 Å, 1 Nd at 2.39 Å and 1 Ba at 2.86 Å, where O had 1 Sb at 2.00 Å, 1 Nd at 2.33 Å and 1 Ba at 2.80 Å. At a charge of +2, with one unpaired electron and 65% of the atoms' spin on one N, it has 1 O at 1.35 Å and 1 Sb at 2.06 Å, where O had 1 Sb at 2.00 Å, 1 Nd at 2.33 Å and 1 Ba at 2.80 Å (of which 1 Ba is now 3.80 Å away and 1 Nd is now 2.76 Å away), and lies 1.0 Å off the site, and one O atom has moved 0.8 Å off its site. At a charge of +3, it has 1 O at 1.26 Å and 1 Sb at 2.09 Å, where O had 1 Sb at 2.00 Å, 1 Nd at 2.33 Å and 1 Ba at 2.80 Å (of which 1 Ba is now 3.76 Å away and 1 Nd is now 2.96 Å away), and lies 1.1 Å off the site, and one O atom has moved 0.9 Å off its site.", "At a charge of +3, DD-RSH-CAM leaves a force of 1.8 eV/Å, net of any in the perfect cell, on an atom, so that state might gain up to some tenths of an eV by relaxing.", "No charge more positive than +3 was calculated, though it may reach one, so a level may be missing. Only the nearest neighbours are listed, so longer bonds may be left out.", "In the study in r²SCAN, the last hole at a charge of +3 is bound hardly more deeply, if at all, than one that traps itself in the perfect crystal, which gains 0.48 eV with its self-interaction avoided. So it may belong or pass to the host, and that charge may not be stable. In our tests on nine oxides of Zn, Cd or main-group metals, DD-RSH-CAM's gap was always wider than the measured one, by 0.7 eV on average. So this gap may be too wide, and levels may lie nearer one edge or both than is given.", "With two or more holes, this defect may have a lower structure than the search found, since the atoms around it can then bond or move in more ways than were tried. So the values that this is likeliest to change aren't given, and the others are for the structures that were found."]}, "run_times": {"this_property": ["Our DFT code, r²SCAN DFPT permittivity and Born charges with their ground state (10 atoms, 4×4×4 k-mesh, 4×4×4 k-mesh for the field's response in a reduced basis, 8×8×8 k-mesh for the sum of the electric susceptibility): 58 s on 16 vCPUs (AMD EPYC).", "Our DFT code, RPA@r²SCAN dielectric matrix at one q-point with its ground state (10 atoms, 4 k-points, 660 empty bands, 150 eV screening cutoff): 9 s on 16 vCPUs (Intel Xeon).", "Our DFT code, DD-RSH-CAM single point (10 atoms, 3×3×3 k-mesh): 15 s on 16 vCPUs (Intel Xeon).", "Our DFT code, DD-RSH-CAM's screened stand-in single point with band energies (10 atoms, 3×3×3 k-mesh, bands at 1 k-point): 19 s on 16 vCPUs (Intel Xeon).", "Our DFT code, r²SCAN single point (10 atoms, 4×4×4 k-mesh): 4 s on 4 vCPUs (AMD EPYC).", "Our DFT code, HSE06 single point with band energies (10 atoms, 3×3×3 k-mesh, bands at 1 k-point): 17 s on 16 vCPUs (Intel Xeon).", "Our DFT code, r²SCAN single point with band energies (10 atoms, 5×5×5 k-mesh, bands at 4 k-points): 8 s on 4 vCPUs (Intel Xeon).", "Our DFT code, r²SCAN DFPT Γ-point phonons, permittivity and Born charges with their ground state (10 atoms, 4×4×4 k-mesh, 4×4×4 k-mesh for the field's response in a reduced basis, 8×8×8 k-mesh for the sum of the electric susceptibility): 2.8 min on 16 vCPUs (AMD EPYC).", "pydefect, finite-size charge corrections, 27 runs: 1 to 5 s each on 4 vCPUs (AMD EPYC), summing to 64 s.", "Our DFT code, DD-RSH-CAM single point of a supercell, 6 runs (60 atoms, 1 k-point): from 3.7 min to 15 min (spin-polarised) on 4 vCPUs (Intel Xeon), summing to 49 min.", "Its runs, timed or not, include those on the perfect crystal, and the semilocal search for the defect's structures."]}}